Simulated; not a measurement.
{"formula": "RhAu2Zn8", "space_group": "C2/m", "property": "Bader charges", "method": {"name": "r²SCAN, with Bader's analysis of the density", "program": "our DFT code", "known_error": "In our tests on over 100 crystals, our DFT code's and VASP's mean charges of an element differed by 0.01 e in the median, and by about 0.3 e at most, in perchlorates, where our DFT code's match a calculation with all the electrons."}, "notes": ["Sites are numbered by element in the order of the structure's list, and are given only where an element's atoms differ by 0.05 e or more.", "A Bader charge is not an oxidation state: in a salt it's usually smaller, and in an alloy it also counts how the atoms share the space.", "Our own script averages the atoms' charges, and gives any maximum of the density on a bond between two like atoms of a non-metal or metalloid to those atoms.", "Electrons between the atoms, as in an electride, count as an atom's unless the density has a maximum there.", "The values leave out spin–orbit coupling."], "structure": {"cell": {"a": 17.538, "b": 4.35, "c": 4.531, "beta": 102.12}, "sites": [["Rh", "2a", 0, 0, 0], ["Au", "4i", 0.3312, 0, 0.2421], ["Zn", "4i", 0.0742, 0, 0.5534], ["Zn", "4i", 0.1537, 0, 0.1074], ["Zn", "4i", 0.2501, 0, 0.6766], ["Zn", "4i", 0.4286, 0, 0.8286]], "relaxed_in": "r²SCAN", "starting_structure": "a calculated one from the Alexandria database"}, "values": {"mean_charges_e": {"Rh": -0.83, "Au": -0.9, "Zn": 0.33}, "charges_of_unlike_sites_e": {"Zn1": 0.34, "Zn2": 0.28, "Zn3": 0.33, "Zn4": 0.36}, "mean_basin_volumes_Å3": {"Rh": 18.9, "Au": 21.9, "Zn": 13.3}}, "ground_state": {"method": "r²SCAN", "program": "our DFT code", "energy_above_hull_meV_per_atom": 65, "magnetic_order": "none"}, "run_times": {"this_property": ["Our DFT code, r²SCAN single point with Bader charges (11 atoms, 512 k-points): 16 s on 16 vCPUs (AMD EPYC)."]}}